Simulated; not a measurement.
{"formula": "Au8SnSb2", "space_group": "P-1", "property": "Mössbauer parameters", "of": {"nucleus": "121Sb"}, "method": {"name": "r²SCAN", "program": "dft", "known_error": "In our tests its isomer shifts missed 16 measured ones by 0.5 mm/s on average, and its quadrupole couplings missed 83 measured ones of various elements, three of them Sb's, by 10% in the median."}, "notes": ["The parameters are for atoms at rest. Velocities are for the γ ray of 37.13 keV. The coupling is eQVzz, for the ground level's tabulated quadrupole moment Q of −543 mb (Stone, IAEA, INDC(NDS)-0833, 2021).", "The isomer shift is against InSb, from the density at the nucleus by a straight line that is fitted to the measured shifts of 16 sites. In our tests that line put InSb itself at +0.47 mm/s, and not at zero. How well it ranks similar crystals hasn't been tested.", "Spin–orbit coupling is left out, which can move the gradients at and beside Au, Sn and Sb. In our tests it moved some heavy elements' by next to nothing, and Bi's in Bi₂Se₃ by over half."], "caution": "Some of these results are doubtful; see the notes after them.", "structure": {"cell": {"a": 3.985, "b": 6.684, "c": 9.178, "alpha": 108.6, "beta": 96.99, "gamma": 88.36}, "sites": [["Au", "2i", 0.1803, 0.076, 0.7336], ["Au", "2i", 0.2794, 0.6398, 0.0839], ["Au", "2i", 0.3648, 0.1792, 0.4461], ["Au", "2i", 0.4522, 0.7212, 0.8166], ["Sn", "1a", 0, 0, 0], ["Sb", "2i", 0.1121, 0.5955, 0.3567]], "relaxed_in": "r²SCAN", "starting_structure": "a calculated one from the Alexandria database"}, "values": {"sites": {"Sb": {"isomer_shift_mm_per_s": -2.6, "quadrupole_coupling_mm_per_s": 1.05, "Vzz_1e21_V_per_m2": -2.39, "asymmetry": 0.51, "Vzz_axis": "at 89° to its shortest bond (to Au)"}}}, "ground_state": {"method": "r²SCAN", "program": "dft", "energy_above_hull_meV_per_atom": 76, "magnetic_order": "none"}, "notes_on_the_results": {"notes": ["At Sb, a coarser mesh of k-points changes the quadrupole coupling by 0.09 mm/s.", "By Löwdin's projections, Sb's valence shell holds 1.86 s and 3.41 p electrons, of which the p orbital along the axis of Vzz holds 1.15 electrons, and the two across it 1.13 each on average. These counts move charge from anions to cations, so they compare only between sites with like neighbours, and to about 0.03 electron. In our tests an imbalance of under 0.2 electron followed the gradient poorly. In a few test crystals an s electron was worth about −19 mm/s of shift, and a p electron +1."]}, "run_times": {"this_property": ["r²SCAN single point with electric field gradients, 2 runs (11 atoms): 31 s (420 k-points) and 60 s (864 k-points) on 16 vCPUs (Intel Xeon).", "r²SCAN single point (11 atoms, 420 k-points): 29 s on 16 vCPUs (AMD EPYC).", "Together these used 32 vCPU-minutes."]}}